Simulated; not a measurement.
{"material": "amorphous TiO₂ on monolayer MoSe₂", "family": "amorphous insulators on monolayer channels", "design": {"channel": "MoSe2", "host": "Ti", "guest": null, "share": 0.5, "nitrogen": 0}, "what": "one periodic stack of amorphous TiO₂ and monolayer MoSe₂, with two interfaces", "formula": "Mo12Ti41H8O86Se24", "method": "A stack is periodic, with one perfect trigonal prismatic sheet of 12 formula units between the two faces of a film of the insulator. The film was melted and quenched alone by the learned potential PET-MAD, with every mass set to 25 u, and four hydrogens on each face, which extra anions balance (two H₂O in an oxide). Restraints kept it within 21 Å, the anions apart, and each hydrogen on an anion near its face. That potential, with D3's dispersion, laid the sheet on the film and set the stack's height. Then r²SCAN+rVV10 relaxed its atoms for up to about eight steps at Γ, and r²SCAN at one other k-point lined up the sheet and the film's middle by the potentials at their atoms. The insulator's edges are medians over 6 cells of the glass alone, which PET-MAD quenched and r²SCAN relaxed. They are from PBE0 with 1/ε∞ of exact exchange, in one snapshot of PET-MAD's zero-point and 300 K vibrations. The sheet is cut from the 2H crystal, as r²SCAN+rVV10 relaxes that. Its edges are the free sheet's in HSE06, each moved as spin–orbit coupling moves r²SCAN's. The code is our DFT code, but for the crystal, the spin–orbit shifts and the glass's ε∞, which are VASP's.", "check_against_measurements": {"summary": "This method failed its check, against 20 barriers for holes by photoemission on MoS₂ and WS₂ of one or more layers. A change of insulator was 1.31 eV off (root mean square), where 0.5 was allowed and predicting no change gives 1.28. The values were 1.0 eV off, and the worst, one each of TiO₂ and ZnO, 2.5 eV. Three changes of channel on silica were 0.95 eV off, against 0.57. Six conduction edges by internal photoemission were from 0.4 eV too low to 1.4 eV too high. These figures are from before hydrogen was tethered to the anions in the melt. The channel's gap, which the barrier for electrons subtracts, is unchecked, as are the density, the permittivity and the bonds.", "properties": {}}, "caveats": ["The barriers rest on the dipoles of the film's faces, which the potential and the assumed amount of hydrogen set, and the standard errors leave that out. The potential feels no long-range field, and nothing keeps a film unpolarised. So a stack's barriers are for the film's middle, between faces whose own can differ by 2 eV. An insulator that is grown on a sheet may meet it quite differently, and its screening of the sheet's gap isn't included.", "A stack has a gap if r²SCAN gives it over 0.3 eV at its one k-point. The others are averaged in, and the mean is unsound if they are the majority.", "By our own rule, a cell is partly crystallised if its cations' strongest Bragg peak is over half a perfect crystal's. Glassy ones have 0.15 to 0.4 of it, and some lie between.", "The hybrid's gaps of these glasses can miss those of real films by about 2 eV either way. Silica's is 9.9 eV against a measured 8.9 (Afanas'ev and Stesmans, 2000).", "The quick quench leaves defects in some films, such as molecules of water, or silicon with under four anions."], "this_stack": {"electron_barrier_ev": -0.114, "hole_barrier_ev": 2.975, "r2scan_gap_at_one_k_point_ev": 1.08}, "mean_of_all_stacks": {"electron_barrier_ev": -0.024, "hole_barrier_ev": 2.886, "percent_with_a_gap": 100.0}, "partly_crystallised": false, "strongest_bragg_peak_of_the_cations": 0.296, "closest_pair_across_without_hydrogen": {"atoms": "Se–O", "angstrom": 2.85}, "hydrogens_on_no_anion": 0, "quench_ps": 15.0, "structure_from_learned_potential": {"lattice_angstrom": [[11.46, 0.0, 0.0], [-5.73, 9.924, 0.0], [0.0, 0.0, 24.392]], "sites_fractional": [["Mo", 0.196, 0.689, 0.0668], ["Se", 0.8623, 0.355, 0.9993], ["Se", 0.8633, 0.3558, 0.1346], ["Mo", 0.3651, 0.0224, 0.0662], ["Se", 0.0292, 0.6884, 0.9988], ["Se", 0.0291, 0.689, 0.1347], ["Mo", 0.1969, 0.1896, 0.0662], ["Se", 0.8632, 0.8555, 0.9988], ["Se", 0.8621, 0.8541, 0.1342], ["Mo", 0.3624, 0.523, 0.0663], ["Se", 0.0289, 0.1881, 0.9987], ["Se", 0.0302, 0.1886, 0.1344], ["Mo", 0.5293, 0.8564, 0.0675], ["Se", 0.1954, 0.5221, 0.9987], ["Se", 0.1956, 0.5222, 0.1345], ["Mo", 0.5296, 0.3555, 0.0663], ["Se", 0.1977, 0.0227, 0.9992], ["Se", 0.1979, 0.022, 0.1323], ["Mo", 0.6958, 0.6885, 0.0667], ["Se", 0.3632, 0.3564, 0.9982], ["Se", 0.3627, 0.357, 0.1334], ["Mo", 0.8627, 0.0216, 0.067], ["Se", 0.5298, 0.6912, 0.9997], ["Se", 0.5289, 0.6885, 0.1348], ["Mo", 0.6959, 0.1888, 0.0672], ["Se", 0.3635, 0.8546, 0.9988], ["Se", 0.3619, 0.8555, 0.135], ["Mo", 0.8626, 0.5221, 0.0669], ["Se", 0.5309, 0.1894, 0.9984], ["Se", 0.5292, 0.1894, 0.1346], ["Mo", 0.0293, 0.8546, 0.0665], ["Se", 0.6963, 0.5222, 0.9987], ["Se", 0.6956, 0.5218, 0.1346], ["Mo", 0.0295, 0.3553, 0.0667], ["Se", 0.696, 0.022, 0.9994], ["Se", 0.6968, 0.0225, 0.1352], ["O", 0.5113, 0.5243, 0.4541], ["Ti", 0.7114, 0.0982, 0.392], ["Ti", 0.6929, 0.1986, 0.5267], ["O", 0.4534, 0.6757, 0.6266], ["O", 0.8882, 0.5551, 0.5795], ["Ti", 0.7039, 0.0627, 0.6238], ["O", 0.5126, 0.5944, 0.8804], ["O", 0.0221, 0.9531, 0.6479], ["O", 0.2565, 0.4484, 0.2691], ["O", 0.6188, 0.933, 0.5681], ["Ti", 0.8633, 0.0453, 0.7489], ["O", 0.7299, 0.6716, 0.7965], ["O", 0.807, 0.2859, 0.3564], ["O", 0.1731, 0.5764, 0.3427], ["O", 0.3218, 0.5138, 0.8001], ["O", 0.342, 0.096, 0.3823], ["O", 0.0746, 0.9587, 0.5427], ["O", 0.8312, 0.5931, 0.4601], ["Ti", 0.3398, 0.4062, 0.4894], ["O", 0.242, 0.3846, 0.4291], ["O", 0.6395, 0.8927, 0.418], ["O", 0.048, 0.2452, 0.7444], ["Ti", 0.8008, 0.8815, 0.3854], ["O", 0.3927, 0.7961, 0.2959], ["Ti", 0.2358, 0.7611, 0.3433], ["O", 0.844, 0.2087, 0.574], ["Ti", 0.9359, 0.5388, 0.4956], ["O", 0.272, 0.9967, 0.4722], ["O", 0.5937, 0.1645, 0.4061], ["Ti", 0.0175, 0.2947, 0.5475], ["O", 0.6834, 0.8233, 0.3266], ["Ti", 0.0552, 0.212, 0.4173], ["Ti", 0.2627, 0.464, 0.3426], ["O", 0.7782, 0.3607, 0.5023], ["O", 0.3993, 0.4026, 0.6298], ["O", 0.0944, 0.729, 0.6538], ["Ti", 0.073, 0.8688, 0.6928], ["O", 0.1503, 0.9966, 0.7507], ["O", 0.5286, 0.7754, 0.7913], ["O", 0.035, 0.4598, 0.5487], ["O", 0.9521, 0.8555, 0.3631], ["Ti", 0.3495, 0.0992, 0.7496], ["O", 0.3689, 0.7657, 0.7191], ["O", 0.5355, 0.5816, 0.7209], ["O", 0.1809, 0.2567, 0.5311], ["O", 0.7227, 0.0894, 0.4759], ["Ti", 0.9203, 0.8926, 0.5822], ["O", 0.9282, 0.5591, 0.344], ["O", 0.258, 0.4752, 0.7002], ["Ti", 0.2296, 0.3393, 0.7739], ["O", 0.3429, 0.5325, 0.5417], ["O", 0.0713, 0.3281, 0.3575], ["Ti", 0.6276, 0.7301, 0.8369], ["O", 0.1037, 0.7043, 0.5003], ["Ti", 0.0296, 0.5544, 0.6177], ["O", 0.6109, 0.0053, 0.3355], ["O", 0.2152, 0.6175, 0.6194], ["Ti", 0.5463, 0.939, 0.7526], ["O", 0.6711, 0.5011, 0.6656], ["O", 0.3733, 0.7885, 0.5066], ["O", 0.1798, 0.2361, 0.8334], ["O", 0.4404, 0.6077, 0.3599], ["O", 0.9663, 0.4301, 0.6717], ["Ti", 0.3981, 0.6187, 0.7391], ["O", 0.3261, 0.1223, 0.5837], ["Ti", 0.1579, 0.9839, 0.3993], ["O", 0.0757, 0.9347, 0.8798], ["O", 0.5505, 0.3488, 0.4068], ["Ti", 0.0428, 0.8879, 0.2875], ["Ti", 0.9849, 0.4408, 0.3679], ["O", 0.7081, 0.6689, 0.3953], ["O", 0.818, 0.8594, 0.4622], ["O", 0.368, 0.3616, 0.3415], ["Ti", 0.4673, 0.7497, 0.5541], ["Ti", 0.5372, 0.5089, 0.3808], ["Ti", 0.723, 0.9311, 0.5003], ["O", 0.3182, 0.1119, 0.8203], ["O", 0.8639, 0.1321, 0.6734], ["O", 0.8595, 0.997, 0.5555], ["Ti", 0.5328, 0.821, 0.354], ["O", 0.9984, 0.4793, 0.4367], ["Ti", 0.743, 0.5839, 0.595], ["Ti", 0.7398, 0.7058, 0.7073], ["O", 0.598, 0.745, 0.5124], ["Ti", 0.3455, 0.1995, 0.3185], ["O", 0.7433, 0.8657, 0.8792], ["O", 0.7708, 0.7455, 0.6329], ["Ti", 0.1299, 0.0551, 0.8234], ["O", 0.3851, 0.9011, 0.6041], ["O", 0.9138, 0.741, 0.7221], ["O", 0.9503, 0.0113, 0.8028], ["O", 0.2879, 0.9583, 0.6837], ["O", 0.8809, 0.0742, 0.386], ["O", 0.5189, 0.2236, 0.3042], ["Ti", 0.4221, 0.0802, 0.6259], ["O", 0.3776, 0.263, 0.4851], ["Ti", 0.2863, 0.7886, 0.6564], ["O", 0.1122, 0.0904, 0.4406], ["O", 0.9844, 0.2469, 0.4735], ["Ti", 0.3148, 0.5054, 0.6191], ["O", 0.1552, 0.0633, 0.3297], ["Ti", 0.2549, 0.8205, 0.4665], ["O", 0.517, 0.1324, 0.5076], ["O", 0.307, 0.1968, 0.2439], ["O", 0.1155, 0.3304, 0.6168], ["Ti", 0.4545, 0.1739, 0.4479], ["O", 0.6265, 0.5187, 0.5413], ["O", 0.3617, 0.8104, 0.3987], ["Ti", 0.835, 0.646, 0.3412], ["Ti", 0.4893, 0.3927, 0.6858], ["O", 0.5948, 0.9811, 0.681], ["Ti", 0.7135, 0.6524, 0.4822], ["O", 0.723, 0.0469, 0.7796], ["O", 0.3518, 0.2966, 0.7437], ["O", 0.1749, 0.8438, 0.2916], ["O", 0.4599, 0.0257, 0.7686], ["O", 0.7655, 0.8717, 0.7215], ["O", 0.4695, 0.2127, 0.6849], ["O", 0.8365, 0.7338, 0.542], ["O", 0.8867, 0.7245, 0.2752], ["Ti", 0.2165, 0.1141, 0.524], ["Ti", 0.6469, 0.3128, 0.3534], ["O", 0.6156, 0.1572, 0.6055], ["O", 0.6688, 0.4895, 0.3287], ["Ti", 0.016, 0.3021, 0.6783], ["O", 0.148, 0.8119, 0.3991], ["O", 0.0439, 0.9888, 0.2304], ["H", 0.2888, 0.3945, 0.2513], ["H", 0.4252, 0.874, 0.2724], ["H", 0.3781, 0.2084, 0.2194], ["H", 0.1274, 0.0757, 0.2301], ["H", 0.1436, 0.9257, 0.8994], ["H", 0.4249, 0.5383, 0.8633], ["H", 0.8244, 0.7108, 0.8052], ["H", 0.8258, 0.9357, 0.8616]]}, "structure_after_r2scan": {"lattice_angstrom": [[11.46, 0.0, 0.0], [-5.73, 9.924, 0.0], [0.0, 0.0, 24.392]], "sites_fractional": [["Mo", 0.2331, 0.7139, 0.0658], ["Se", 0.9004, 0.3803, 0.9976], ["Se", 0.9007, 0.3811, 0.1338], ["Mo", 0.402, 0.0472, 0.0651], ["Se", 0.0667, 0.7133, 0.9973], ["Se", 0.0659, 0.714, 0.1339], ["Mo", 0.2337, 0.2144, 0.0651], ["Se", 0.8994, 0.8803, 0.997], ["Se", 0.8969, 0.8774, 0.1325], ["Mo", 0.4002, 0.5484, 0.0653], ["Se", 0.0666, 0.2137, 0.9972], ["Se", 0.0674, 0.2136, 0.1337], ["Mo", 0.5673, 0.8811, 0.0661], ["Se", 0.2331, 0.5475, 0.9973], ["Se", 0.2335, 0.5474, 0.1338], ["Mo", 0.567, 0.3803, 0.0648], ["Se", 0.2349, 0.0474, 0.9977], ["Se", 0.2344, 0.0459, 0.1319], ["Mo", 0.7322, 0.7129, 0.0647], ["Se", 0.4001, 0.3815, 0.9969], ["Se", 0.4012, 0.382, 0.1326], ["Mo", 0.9002, 0.0468, 0.0655], ["Se", 0.5664, 0.7157, 0.9978], ["Se", 0.5671, 0.7137, 0.1339], ["Mo", 0.7339, 0.2141, 0.0658], ["Se", 0.4007, 0.8798, 0.9975], ["Se", 0.4002, 0.8806, 0.1341], ["Mo", 0.9, 0.5471, 0.0654], ["Se", 0.568, 0.2137, 0.997], ["Se", 0.5668, 0.2144, 0.1336], ["Mo", 0.0655, 0.8794, 0.0651], ["Se", 0.7335, 0.5468, 0.9966], ["Se", 0.7327, 0.5468, 0.1332], ["Mo", 0.0671, 0.3805, 0.0656], ["Se", 0.7335, 0.0473, 0.9976], ["Se", 0.7345, 0.0478, 0.1341], ["O", 0.4998, 0.5174, 0.4551], ["Ti", 0.7037, 0.0979, 0.3918], ["Ti", 0.679, 0.1887, 0.5275], ["O", 0.4448, 0.6702, 0.6253], ["O", 0.8784, 0.5501, 0.5814], ["Ti", 0.7046, 0.0451, 0.619], ["O", 0.4998, 0.5958, 0.882], ["O", 0.0094, 0.9397, 0.6506], ["O", 0.2466, 0.4384, 0.2724], ["O", 0.5949, 0.9273, 0.561], ["Ti", 0.8599, 0.0362, 0.7479], ["O", 0.714, 0.6537, 0.7977], ["O", 0.7967, 0.2817, 0.3572], ["O", 0.1616, 0.5717, 0.3454], ["O", 0.3123, 0.5069, 0.8001], ["O", 0.331, 0.0904, 0.3831], ["O", 0.0527, 0.964, 0.5433], ["O", 0.8169, 0.5864, 0.4619], ["Ti", 0.3283, 0.4004, 0.4894], ["O", 0.2294, 0.3813, 0.4293], ["O", 0.6269, 0.8846, 0.4193], ["O", 0.0422, 0.2388, 0.7441], ["Ti", 0.7907, 0.8764, 0.3872], ["O", 0.3827, 0.784, 0.2957], ["Ti", 0.2296, 0.7581, 0.3429], ["O", 0.8376, 0.2047, 0.5735], ["Ti", 0.9218, 0.5313, 0.497], ["O", 0.255, 0.9884, 0.4733], ["O", 0.5837, 0.1611, 0.4053], ["Ti", 0.011, 0.2932, 0.5471], ["O", 0.6764, 0.8193, 0.3281], ["Ti", 0.0435, 0.2067, 0.4173], ["Ti", 0.2514, 0.4591, 0.3448], ["O", 0.765, 0.354, 0.5055], ["O", 0.391, 0.3946, 0.6292], ["O", 0.0851, 0.7185, 0.6557], ["Ti", 0.0616, 0.8543, 0.695], ["O", 0.147, 0.9822, 0.7516], ["O", 0.524, 0.7696, 0.7896], ["O", 0.0252, 0.4567, 0.5482], ["O", 0.9435, 0.8527, 0.3647], ["Ti", 0.3455, 0.0889, 0.7477], ["O", 0.3621, 0.7585, 0.7182], ["O", 0.5254, 0.5728, 0.7212], ["O", 0.1725, 0.2531, 0.5307], ["O", 0.7138, 0.0865, 0.4747], ["Ti", 0.9029, 0.8843, 0.5861], ["O", 0.9098, 0.5513, 0.3458], ["O", 0.2514, 0.4698, 0.6995], ["Ti", 0.2223, 0.3315, 0.7745], ["O", 0.3298, 0.5244, 0.542], ["O", 0.0581, 0.3232, 0.3583], ["Ti", 0.6191, 0.7237, 0.8376], ["O", 0.0863, 0.7011, 0.5025], ["Ti", 0.0196, 0.5453, 0.6188], ["O", 0.604, 0.0007, 0.3356], ["O", 0.2052, 0.6095, 0.6194], ["Ti", 0.5481, 0.9319, 0.7495], ["O", 0.6613, 0.4914, 0.667], ["O", 0.3506, 0.7697, 0.5041], ["O", 0.1779, 0.2288, 0.8335], ["O", 0.4315, 0.6029, 0.3612], ["O", 0.9563, 0.4205, 0.6724], ["Ti", 0.3899, 0.6117, 0.7396], ["O", 0.3138, 0.1091, 0.5824], ["Ti", 0.1455, 0.977, 0.3994], ["O", 0.0768, 0.9299, 0.8796], ["O", 0.5454, 0.3467, 0.4083], ["Ti", 0.0363, 0.8864, 0.287], ["Ti", 0.9741, 0.4379, 0.3683], ["O", 0.6985, 0.6671, 0.398], ["O", 0.8093, 0.8589, 0.4655], ["O", 0.3556, 0.3545, 0.3462], ["Ti", 0.4483, 0.7399, 0.553], ["Ti", 0.5268, 0.506, 0.3815], ["Ti", 0.7024, 0.9206, 0.4992], ["O", 0.3188, 0.1082, 0.8177], ["O", 0.8616, 0.121, 0.6725], ["O", 0.8241, 0.9795, 0.567], ["Ti", 0.5239, 0.8181, 0.354], ["O", 0.9844, 0.4741, 0.4376], ["Ti", 0.732, 0.5766, 0.5967], ["Ti", 0.7286, 0.6924, 0.7105], ["O", 0.5818, 0.7354, 0.5118], ["Ti", 0.3354, 0.1971, 0.3194], ["O", 0.741, 0.8582, 0.8783], ["O", 0.758, 0.7341, 0.6358], ["Ti", 0.1291, 0.0478, 0.8235], ["O", 0.375, 0.8887, 0.6024], ["O", 0.9037, 0.727, 0.7243], ["O", 0.9511, 0.0062, 0.8009], ["O", 0.2821, 0.9497, 0.6813], ["O", 0.8698, 0.0694, 0.3865], ["O", 0.509, 0.2239, 0.3052], ["Ti", 0.4144, 0.0683, 0.6237], ["O", 0.3653, 0.2563, 0.4841], ["Ti", 0.2776, 0.7802, 0.6567], ["O", 0.1029, 0.0867, 0.4401], ["O", 0.9729, 0.2401, 0.4742], ["Ti", 0.3071, 0.4981, 0.62], ["O", 0.1454, 0.0585, 0.3304], ["Ti", 0.2365, 0.8128, 0.4672], ["O", 0.5034, 0.1238, 0.5075], ["O", 0.2934, 0.2098, 0.2464], ["O", 0.108, 0.3256, 0.6164], ["Ti", 0.4455, 0.1704, 0.4473], ["O", 0.6148, 0.5128, 0.5427], ["O", 0.3559, 0.8112, 0.3971], ["Ti", 0.8224, 0.6444, 0.3416], ["Ti", 0.4789, 0.3813, 0.6855], ["O", 0.5972, 0.9624, 0.6769], ["Ti", 0.7011, 0.6466, 0.4841], ["O", 0.7208, 0.0425, 0.7779], ["O", 0.3421, 0.2892, 0.7423], ["O", 0.1674, 0.8416, 0.2931], ["O", 0.4606, 0.0197, 0.7632], ["O", 0.7572, 0.8597, 0.7239], ["O", 0.4597, 0.2036, 0.6824], ["O", 0.824, 0.7283, 0.5442], ["O", 0.8769, 0.7232, 0.2763], ["Ti", 0.2056, 0.1079, 0.5242], ["Ti", 0.6394, 0.3139, 0.3535], ["O", 0.6079, 0.141, 0.6053], ["O", 0.6538, 0.4897, 0.3292], ["Ti", 0.0075, 0.2931, 0.6781], ["O", 0.1372, 0.8042, 0.3999], ["O", 0.0504, 0.9898, 0.2297], ["H", 0.2653, 0.3751, 0.2531], ["H", 0.407, 0.8407, 0.2636], ["H", 0.3584, 0.2271, 0.2177], ["H", 0.1332, 0.0786, 0.229], ["H", 0.1384, 0.9357, 0.9081], ["H", 0.4111, 0.5392, 0.8655], ["H", 0.804, 0.6792, 0.8097], ["H", 0.8249, 0.9274, 0.8613]]}, "definitions": "The barrier for holes is the channel's valence edge less the insulator's, and that for electrons is the insulator's conduction edge less the channel's. By our own rule, the glass's valence edge passes over one filled level for every 20 anions, which in oxides usually puts it 0.2 to 0.7 eV under the highest, and with nitrogen can put it further. Its conduction edge passes over up to as many empty levels that are spread over fewer than ten atoms.", "run_times": ["r²SCAN and HSE06 on the channel in our DFT code, 2 runs (3 to 12 atoms): 10 to 58 s each on 16 vCPUs (AMD EPYC).", "melt, quench and vibrations of the glass with PET-MAD, 6 runs (105 atoms): 1,273 to 3,228 s each on 4 vCPUs (AMD EPYC, Intel Xeon).", "r²SCAN relaxation of the glass in our DFT code, 6 runs (105 atoms): 143 to 1,404 s each on 16 vCPUs (AMD EPYC, Intel Xeon).", "levels of the glass in our DFT code, once with HSE06 and twice with dielectric-dependent PBE0, 6 runs (105 atoms): 282 to 732 s each on 16 vCPUs (AMD EPYC).", "melt and quench of the film with PET-MAD, 16 runs (135 atoms): 877 to 2,241 s each on 4 vCPUs (AMD EPYC, Intel Xeon).", "relaxation of the sheet on the film with PET-MAD and D3, 16 runs (171 atoms): 319 to 635 s each on 4 vCPUs (AMD EPYC, Intel Xeon).", "r²SCAN+rVV10 relaxation of the stack in our DFT code, 16 runs (171 atoms): 70 to 280 s each on 16 vCPUs (AMD EPYC, Intel Xeon)."]}